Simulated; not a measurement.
{"formula": "Y2Pt3GaAl4", "space_group": "P-4m2", "property": "relaxed structure and formation energy", "method": {"name": "r²SCAN", "program": "dft", "known_error": "On alloys and other crystals with few anions or none in our tests, it missed measured formation enthalpies by 0.05 eV per atom and volumes by 1.5% on average. Its competing phases and elements may have used any of our builds. Put on one zero, their energies agreed within 0.13 meV per atom in nine of ten, but about one magnetic run in fifty ended in another state."}, "notes": ["A learned potential took the relaxation's first steps, and DFT finished it. No distortion of lower symmetry was looked for, except any that an order of spins or orbitals brings, so the crystal may be unstable against one.", "The values with spin–orbit coupling rest on a further run, with no atom moved. All the others leave it out.", "The hull is built from a list of measured and predicted phases of these elements, in the same method. Most of those were relaxed by a learned potential and then loosely by DFT, which in a few left the potential's cell as it was.", "In our tests the cohesive energies of 22 transition metals missed by 0.4 eV per atom on average, and a compound carries its elements' errors in proportion.", "The states at the Fermi level are averaged over about 0.1 eV.", "A label such as Pt1 counts that element's sites, in the structure's order.", "The formation energy is relative to hcp Y (ferromagnetic in r²SCAN, unlike the real metal; the moments lower that metal by about 40 meV per Y atom), fcc Pt, α-Ga and fcc Al.", "Our list of phases has no other structure of this formula, so none was compared."], "values": {"formation_energy_eV_per_atom": -1.063, "energy_above_hull_meV_per_atom": 47, "cohesive_energy_eV_per_atom": 5.31, "band_gap_eV": 0.0, "states_at_fermi_level_per_eV_per_atom": 0.56, "unenhanced_sommerfeld_coefficient_mJ_per_K2_per_mol_of_atoms": 1.33, "density_g_per_cm3": 8.48, "volume_Å3_per_atom": 18.42, "magnetic_order": "none", "formation_energy_with_spin_orbit_eV_per_atom": -1.055, "band_gap_with_spin_orbit_eV": 0.0, "states_at_fermi_level_with_spin_orbit_per_eV_per_atom": 0.55, "dimensions_of_bonding": 3, "is_polar": false, "nearest_neighbours_Å": {"Pt–Al": 2.43, "Ga–Al": 2.54, "Y–Al": 3.19}, "neighbours": {"Y": "8 Al (4 at 3.19 and 4 at 3.36 Å), 6 Pt (4 at 3.19 and 2 at 3.38 Å) and 2 Ga at 3.38 Å", "Pt1": "4 Al at 2.54 Å, 4 Ga at 2.95 Å and 4 Y at 3.38 Å [distorted cuboctahedron]", "Pt2": "5 Al (1 at 2.43 and 4 at 2.52 Å) and 4 Y at 3.19 Å", "Ga": "4 Al at 2.54 Å, 4 Pt at 2.95 Å and 4 Y at 3.38 Å [distorted cuboctahedron]", "Al1 and Al2": "4 Pt at 2.52 Å, 4 Al at 2.95 Å and 4 Y at 3.36 Å [distorted cuboctahedron]", "Al3": "3 Pt (1 at 2.43 and 2 at 2.54 Å), 2 Ga at 2.54 Å and 4 Y at 3.19 Å"}, "lowest_mixture_of_other_formulas": [{"formula": "Y3Pt5Al6", "space_group": "Immm", "share_of_atoms": 0.509, "formation_energy_eV_per_atom": -1.199, "structure_is_from": "our own calculations"}, {"formula": "YPt3Al5", "space_group": "Pnma", "share_of_atoms": 0.327, "formation_energy_eV_per_atom": -1.104, "structure_is_by_analogy": true}, {"formula": "YGa2", "space_group": "P6/mmm", "share_of_atoms": 0.136, "formation_energy_eV_per_atom": -0.773, "structure_is_from": "the Materials Project"}, {"formula": "YPtGa", "space_group": "Pnma", "share_of_atoms": 0.027, "formation_energy_eV_per_atom": -1.203, "structure_is_from": "the Materials Project"}], "energy_above_that_mixture_meV_per_atom": 47}, "structure": {"cell": {"a": 4.173, "c": 10.581}, "sites": [["Y", "2g", 0, 0.5, 0.2514], ["Pt", "1a", 0, 0, 0], ["Pt", "2g", 0, 0.5, 0.6328], ["Ga", "1b", 0.5, 0.5, 0], ["Al", "1c", 0.5, 0.5, 0.5], ["Al", "1d", 0, 0, 0.5], ["Al", "2g", 0, 0.5, 0.8624]], "relaxed_in": "r²SCAN", "before_relaxation": {"source": "a calculated one from the Alexandria database", "space_group": "P-4m2", "cell": {"a": 4.205, "c": 10.609}, "sites": [["Y", "2g", 0, 0.5, 0.2513], ["Pt", "1a", 0, 0, 0], ["Pt", "2g", 0, 0.5, 0.6322], ["Ga", "1b", 0.5, 0.5, 0], ["Al", "1c", 0.5, 0.5, 0.5], ["Al", "1d", 0, 0, 0.5], ["Al", "2g", 0, 0.5, 0.8619]]}}, "notes_on_the_results": {"notes": ["No lower state came from starting with parallel or opposed spins."]}, "run_times": {"relaxation_and_ground_state": ["The learned potential PET-MAD, first guess at the structure, which DFT may not use (10 atoms): 11 s on 4 vCPUs (AMD EPYC).", "r²SCAN single point, 8 runs (10 atoms): from 9 s (196 k-points, light settings) to 26 s (196 k-points, spin-polarised, light settings) on 4 vCPUs, summing to 2.3 min.", "r²SCAN single point, 4 runs (20 atoms, spin-polarised, light settings): from 15 s (98 k-points) to 22 s (108 k-points) on 16 vCPUs (AMD EPYC), summing to 73 s.", "r²SCAN relaxation (10 atoms, 196 k-points, 6 steps): 24 s on 4 vCPUs (Intel Xeon).", "r²SCAN single point with band energies (10 atoms, 256 k-points, bands at 126 k-points): 11 s on 16 vCPUs (AMD EPYC).", "r²SCAN single point with density of states (10 atoms, 147 k-points, 1,176-point k-mesh for the density of states): 19 s on 4 vCPUs (AMD EPYC).", "r²SCAN+SOC single point with density of states (10 atoms, 147 k-points, 1,176-point k-mesh for the density of states): 35 s on 16 vCPUs (AMD EPYC).", "Together these used 44 vCPU-minutes."]}}